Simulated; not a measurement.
{"formula": "TcIBr3", "space_group": "Cc", "property": "Bader charges", "method": {"name": "r²SCAN+rVV10, with Bader's analysis of the density", "program": "our DFT code", "known_error": "In our tests on over 100 crystals, our DFT code's and VASP's mean charges of an element differed by 0.01 e in the median, and by about 0.3 e at most, in perchlorates, where our DFT code's match a calculation with all the electrons."}, "notes": ["A Bader charge is not an oxidation state: in a salt it's usually smaller, and in an alloy it also counts how the atoms share the space.", "Our own script averages the atoms' charges, and gives any maximum of the density on a bond between two like atoms of a non-metal or metalloid to those atoms.", "The values leave out spin–orbit coupling.", "The remaining notes are on the crystal's structure and ground state.", "Without a U, the gap in r²SCAN+rVV10 of a compound with moments on an open d shell can be several times too narrow.", "With spin–orbit coupling a gap in r²SCAN+rVV10 is usually too narrow, so it needn't be nearer the real one than the gap without.", "r²SCAN+rVV10 can choose the wrong magnetic order, or give one to a crystal that really has none."], "values": {"mean_charges_e": {"Tc": 1.27, "I": -0.15, "Br": -0.37}, "mean_basin_volumes_Å3": {"Tc": 14.4, "I": 42.1, "Br": 32.7}}, "structure": {"cell": {"a": 7.506, "b": 15.547, "c": 6.373, "beta": 123.68}, "sites": [["Tc", "4a", 0, 0.0685, 0], ["I", "4a", 0.2557, 0.1818, 1.0051], ["Br", "4a", 0.2272, 0.0559, 0.4764], ["Br", "4a", 0.2625, 0.3256, 0.4949], ["Br", "4a", 0.2685, 0.4444, 0.0242]], "relaxed_in": "r²SCAN+rVV10", "starting_structure": "a calculated one from the Alexandria database"}, "ground_state": {"method": "r²SCAN+rVV10", "program": "our DFT code", "energy_above_hull_meV_per_atom": 6, "magnetic_order": "antiferromagnetic"}, "run_times": {"this_property": ["Our DFT code, r²SCAN+rVV10 single point with Bader charges (20 atoms, 72 k-points, spin-polarised): 2.8 min on 16 vCPUs (Intel Xeon)."]}}